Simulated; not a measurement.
{"formula": "BaCrTeO6", "space_group": "C2", "property": "orbital make-up of the electronic states", "method": {"name": "r²SCAN, with Löwdin's projections of the states", "program": "our DFT code", "known_error": "In our tests on 61 crystals, our DFT code and VASP agreed within 0.05 eV on a centre and 1 point on a share nine times in ten, but another choice of orbitals often changes a share by 10 to 60% of itself, and typically moves a centre by 0.1 eV, or by 0.3 for an early metal's d and 0.7 for a metal's p."}, "notes": ["Our DFT code projects the states on free atoms' orbitals, made orthogonal by Löwdin's method, and our own script averages over energy, so counts and shares are approximate.", "A shell's centre is the mean energy of the middle 80% of its filled states, over all its element's atoms, and its marks are the means around their 10% and 90% points. Its count includes its share of the bonds, so a formally empty shell has one too.", "What a shell has below the lowest energy that is counted, as in the 2s bands of N, O and F, is left out, so its count can be short.", "Energies are from the valence-band top, and states are counted down to −12 eV, or −17 for Ba 5p and Te 5s. A shell may have gaps between its marks, so its centre is a mean and needn't be a level. Weight in a distant band can pull a mark far out, and the centre too.", "The shares of the highest filled and the lowest empty state are means over any states that are degenerate with them. Those within 0.3 eV can differ, since a flatter band nearby can outweigh that state.", "The rest of the states lies in shells that aren't named, such as most elements' outer s, or in no orbital, as between the atoms. Most metals' empty p shells aren't projected on, so their neighbours' counts and shares take in part of that weight.", "The empty d shell of Ba is projected on for the shares, and not for the counts.", "The d shell of Ba is wide enough to take in part of the neighbours' states, so its weight in the filled states can be too high.", "These states are calculated without spin–orbit coupling, which would split Ba 5p and Te 5p.", "The remaining notes are on the crystal's structure and ground state.", "r²SCAN can choose the wrong magnetic order, or give one to a crystal that really has none."], "caution": "The crystal's structure or ground state is in some doubt; see the notes after the results.", "values": {"filled_shells": {"Ba 5p": {"electrons_per_atom": 5.9, "centre_eV": -10.93, "lower_mark_eV": -11.1, "upper_mark_eV": -9.6}, "Cr 3d": {"electrons_per_atom": 3.9, "centre_eV": -2.87, "lower_mark_eV": -5.8, "upper_mark_eV": -0.2}, "Te 5s": {"electrons_per_atom": 0.7, "centre_eV": -9.72, "lower_mark_eV": -10.9, "upper_mark_eV": -7.2}, "Te 5p": {"electrons_per_atom": 1.2, "centre_eV": -5.95, "lower_mark_eV": -6.4, "upper_mark_eV": -3.8}, "O 2p": {"electrons_per_atom": 5.0, "centre_eV": -3.14, "lower_mark_eV": -6.2, "upper_mark_eV": -1.5}}, "shares_within_0.3_eV_of_the_valence_band_top_percent": {"Cr 3d": 55, "O 2p": 39, "Ba 5d": 1, "Te 5p": 1, "the rest": 4}, "shares_within_0.3_eV_of_the_conduction_band_bottom_percent": {"Cr 3d": 62, "O 2p": 32, "Te 5p": 1, "Ba 5d": 1, "the rest": 3}, "shares_of_the_highest_filled_state_percent": {"Cr 3d": 52, "O 2p": 43, "the rest": 4}, "shares_of_the_lowest_empty_state_percent": {"Cr 3d": 64, "O 2p": 30, "Ba 5d": 1, "Te 5p": 1, "the rest": 4}}, "structure": {"cell": {"a": 5.215, "b": 8.814, "c": 5.781, "beta": 91.28}, "sites": [["Ba", "2a", 0, 0, 0], ["Cr", "2b", 0, 0.6728, 0.5], ["Te", "2b", 0, 0.3308, 0.5], ["O", "4c", 0.1094, 0.4986, 0.6883], ["O", "4c", 0.1949, 0.1919, 0.6893], ["O", "4c", 0.1955, 0.7982, 0.6893]], "relaxed_in": "r²SCAN", "starting_structure": "a calculated one from the Alexandria database"}, "ground_state": {"method": "r²SCAN", "program": "our DFT code", "energy_above_hull_meV_per_atom": 30, "magnetic_order": "antiferromagnetic"}, "notes_on_the_results": {"notes": ["The highest energy at which Ba 5p holds most of the states is −10.76 eV, and the next band begins 0.55 eV above that.", "The remaining notes are on the crystal's structure and ground state.", "Without a U, the gap in r²SCAN of a compound with moments on an open d shell can be several times too narrow."]}, "run_times": {"this_property": ["Our DFT code, r²SCAN single point with density of states, 2 runs (18 atoms, 112 k-points, 832-point k-mesh for the density of states, spin-polarised): 2.1 to 2.6 min each on 16 vCPUs (AMD EPYC).", "Of these, the runs added for the analysis of the shells (methods run: r²SCAN) used 34 vCPU-minutes.", "Of these, the runs added for the analysis of the band edges (methods run: r²SCAN) used 42 vCPU-minutes.", "A calculation may also rest on runs that weren't added for it."]}}